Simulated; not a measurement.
{"film": "Ir", "face": "Ir(111)", "precursor": "Ir(acac)3", "co_reactants": ["chd"], "abbreviations": {"Hacac": "acetylacetone (enol), C5H8O2", "acac": "acetylacetonate, C5H7O2", "chd": "1,3-cyclohexadiene, C6H8", "C6H6": "benzene, C6H6"}, "about": "A calculated cycle of thermal atomic layer deposition (ALD), in growth on one face of the film itself, so it says nothing of nucleation on another material. Its values are calculated, and use a measurement only where they say so. The precursor and the process may never have been tried, and volatility wasn't calculated. * marks an adsorbed species, (g) a gas and (s) a solid. Formulas show which atoms are joined, and no multiple bonds.", "caveat": "In rev-vdW-DF2's tests of this slab with Cl, CO and an adatom, a finer k-mesh than the energies' moved an energy of adsorption by up to 0.02 eV (1.0%), a wider cell (where the site was the same) by 0.05 eV (2.3%), and more held layers by 0.06 eV (2.9%), where the percentages are of those energies' mean size.", "series": ["Thermal ALD on Ir(111) with chd, in which the metal's precursor changes", "Thermal ALD on Ir(111) from Ir(acac)3, in which the co-reactant changes", "Thermal ALD from Ir(acac)3 and chd, in which the film or its face changes"], "conditions": "Ir(acac)3 at 10 Pa for 2 s, then chd at 100 Pa for 10 s, each followed by 5 s in vacuum.", "method": {"slab": "The slab was cut from the crystal at rev-vdW-DF2's lattice (a = 3.859 Å), and is 11.1 Å thick, with its lowest 67% of atoms held.", "dft": "Plane-wave PAW DFT in our DFT code. Each adsorbed fragment and each step was calculated alone on a slab about 11 to 14 Å wide. Learned potentials proposed poses and paths, and rev-vdW-DF2 gave the structures and the adsorbates' harmonic vibrations. r²SCAN+rVV10, optB88-vdW and RPBE are single points on those. optB88-vdW is close kin to rev-vdW-DF2, so their agreement shows little. RPBE has no dispersion, and can leave a molecule unbound on those structures, which acts as a false barrier to its landing, so its kinetics means little for bulky precursors.", "network": "The steps were listed by rule: the loss of each ligand, the scissions of small fragments, chosen transfers of H and of ligands, and the ways to volatile products. A step outside that list may be faster. A metal complex or silane that any of our cycles doses is taken only in the pose in which it lands, even where a step makes it on the face. Some have a form that is lower by 0.2 to about 2 eV, so such a step can be far too slow. A larger ligand breaks down only by the one or two routes that a rough search with the learned potential PET-MAD found easiest, and takes H in one order. That choice matters: for one Ru precursor, adding other cycles' carbon fragments cut the growth 7 to 600 times, and the precursor's own deposition thousands of times.", "rates": "Harmonic transition-state theory, on the adsorbates' own modes less a saddle's lowest, with those under 50 cm⁻¹ raised to that, and ideal gases with their full entropy. There's no tunnelling, and equivalent paths count once. Diffusion and a molecule's landing in its adsorbed state are assumed to have no barrier. An atom joins or leaves a solid, with no barrier, as a bare adatom. On a flat face a lone one usually lies well above the solid, so the last ligand may leave more easily at a real step or island. A metal atom can also do so with one of the face's O, as at a kink, and in a further run with one halogen. Either can give etching, which may or may not be real. Where DFT's layers of a compound film's own elements, or of Al or Zn, gather into islands, atoms also pass straight between those and the solids, which can speed etching as well as growth, though a step's values are a lone adatom's. Other atoms first have to leave theirs.", "simulation": "Our own mean-field rate equations, with 15 sites a nm² and nothing fitted to measurements, ran from the clean face for up to 100 cycles. Residues can go on building up for thousands, so even a growth that isn't marked as still changing may later fall, or stop. By-products never return, one with a metal, Si or B but no C or H leaves no faster than its vapour pressure in that functional allows (where it isn't also a reactant, and the calculated solids and 100 Pa of O2 can make it up; RPBE's is often many powers of ten above the others', and can give false etching), and the face keeps its structure. In a cycle, residues stay on top and block the face, and a solid that their chemical potentials favour is only noted. The precursor was also run by itself, on the steps that all its cycles on this face share, and once more with its metal's carbides, nitrides, oxides and phosphides free to grow and one atomic layer of the film within reach. Any carbon of its own can also become graphite, with no barrier, in a third such run, and in no other. In those three its own O, and its N except on a nitride, are crowded as its other fragments are. No other solid has a surface of its own, so the model can miss the growth of an oxide that ends a real window. The cycles ended sooner only where they repeated exactly, or were very slow to integrate. Any others are marked as still changing if their deposit varied by over 5% plus 0.005 atoms a nm² in the last 30, unless they swing. A swing's mean can depend on the time steps. Bare foreign adatoms that are under 1e-20 a site name no solid, unless the face also holds islands of them, or bare carbon chains.", "crowding": "A fragment's binding weakens as in DFT's layers of it, or of one with the same two or more atoms other than H, and steeply beyond the densest, which a small cell can make too sharp for a large ligand. Any other, and NH3, is raised by the layer's spreading pressure times its van der Waals footprint, and if it's volatile by at most its binding. Any attraction in DFT's layers is left out, unless single atoms gather into islands. A gas with a calculated vapour pressure counts as volatile above 1e-4 Pa, a sharp switch that can itself start or stop the growth. Only this cycle's own layers lend their curves, so another cycle on this face may crowd the same fragment differently. A molecule that may lie on top of the layer takes almost no room, so one that evaporates slowly can pile up past a layer. A metal complex's saddle is raised as its reactants are, and any other by the mean of its two sides. There are no hydrogen bonds between unlike species, so NH3 and H2O are hindered too much. In 5678 of our rev-vdW-DF2 calculations of a fragment or a saddle in a layer of another, made after this rule was chosen, the mean rise was 0.52 eV, and 0.80 eV by this rule, whose mean error was 0.50 eV (77% of the rises' mean size). 40% of those layers were of O, CO, Cl or F, and 75% on pure metals. A full layer can jam, since a step's products need their whole size in it, which can give a false lack of growth. Growth can be very sensitive to those sizes: making one residue 7% smaller cut one cycle's a hundredfold, and giving fragments that differ only in H their own sizes, in place of one, moved some onsets by over 200 K, in several functionals alike. The model also assumes that H crowds only H, that bare metal atoms crowd only each other, that a co-reactant's own O, N, halogen, Si, B, Al or Zn species crowd only each other (but for O beside a halide or oxide precursor), and that all the rest crowd each other. In DFT's layers those groups do crowd each other. The assumption stands in for a real layer's defects and for reactions on top of it, so the groups' amounts can add up to more than a real face holds. One further run has a single group. Where a layer was calculated in two cells, and its lone fragment binds more strongly in the wider one than in the narrower, that gain is left out, as is any smaller repulsion."}, "checks_against_measurements": ["This model missed our pass mark against published processes (70% of each outcome right, and temperatures within 50 K, better than guessing their median and 75% in order). So did an earlier version, whose cases guided its changes. It ran at its own doses, on flat faces, and is fitted to no case, but wasn't built blind to any. Growth counted, self-limited or not, at any temperature that the paper tried, unless one foreign solid stayed favoured. The figures are rev-vdW-DF2's. Its new cases are too few for a pass. Of 6 processes that grew the metal, it grew it in 3, but all of those are just old cases with one more dose. In 6 that grew an oxide or a nitride, it grew no metal, but nothing else either. For 7 precursors, its temperatures of decomposition were a mean 219 K from the published ones (42% of the absolute temperature; +162 K with its sign), or 120 K (23%; +40 K) if their carbon can become graphite, against 85 K for guessing their median. Many of the published ones are only upper bounds, and one is disputed. On the old cases, which are no test of the changes, it grew the metal in 19 of the 24 that did (RPBE in 4, and rev-vdW-DF2 in 2 if every adsorbate crowds every other), and wrongly in 3 of the 11 that didn't. It was off by 78 K (16%; +58 K) in 18 lowest reported temperatures of growth, against 47 K for guessing, and by 267 K (50%; +255 K) in 8 of decomposition, or 126 K (24%; +37 K) with graphite, against 86 K. Temperatures outside 50 to 650 °C count as those ends, and without graphite 9 of the 15 precursors didn't decompose below 650 °C. Most of the processes that grew the metal burn the ligands of Ru, Rh or Ir, and none confirms the model's growth from a chloride, or of a silicide or an aluminide.", "Against the tabulated enthalpies of 26 whole reactions of 12 precursors (halides, carbonyls and RuO₄), for each molecule of precursor, the mean absolute error was 1.57 eV (47% of the mean size) in rev-vdW-DF2, 1.59 (47%) in r²SCAN+rVV10, 1.94 (57%) in optB88-vdW and 1.76 (52%) in RPBE. Every one was too far uphill in every method, so the methods' spread doesn't show this error. VASP repeated three of them in all but RPBE, and was a further 0.05 to 0.36 eV uphill (2% to 13% of the error). In rev-vdW-DF2, 93 differences between them of over 0.3 eV (5.1 on average) were 15% off, and 95% had the right sign. So rev-vdW-DF2 missed our pass mark (0.5 eV and 15%). For 3 that burn two precursors' ligands, the mean absolute error was 5.53 eV (8.9% of the mean size) in rev-vdW-DF2, 4.46 (7.1%) in r²SCAN+rVV10, 5.67 (9.1%) in optB88-vdW and 4.88 (7.8%) in RPBE. So rev-vdW-DF2 missed our pass mark (the same).", "Against 15 barriers of small molecules on Ru, Rh, Ir and NiAl, derived from measurements (three are those of functionals that match molecular beams, one of them RPBE), the mean absolute error was 0.41 eV (46% of the mean size) in rev-vdW-DF2, 0.50 (55%) in r²SCAN+rVV10, 0.35 (39%) in optB88-vdW and 0.16 (18%) in RPBE. On average rev-vdW-DF2 put the 7 from the gas 0.56 eV (77%) too low, the 5 splittings on the surface 0.29 eV (31%) too low and the 3 recombinations 0.28 eV (22%) too high. In rev-vdW-DF2, 29 differences between them of over 0.2 eV (0.87 on average) were 58% off, and 86% had the right sign. So rev-vdW-DF2 missed our pass mark (0.2 eV and 25%, with differences under 50% off and 85% right in sign). RPBE met it. Trends between faces are barely tested. No measured case had a halogen, a precursor or a large ligand, or was on Mo or a silicide.", "Against 9 binding energies of H, O and small molecules on Ru, Rh and Ir, derived from measurements, the mean absolute error was 0.33 eV (29% of the mean size) in rev-vdW-DF2, 0.49 (43%) in r²SCAN+rVV10, 0.33 (29%) in optB88-vdW and 0.29 (25%) in RPBE. In rev-vdW-DF2, all of them were too strong. RPBE's error is mostly that of NH₃ and two alkanes, which it binds too weakly or not at all. In rev-vdW-DF2, 7 differences between them of over 0.2 eV (0.61 on average) were 25% off, and 100% had the right sign. So rev-vdW-DF2 missed our pass mark (0.2 eV and 25%, with differences under 50% off and 85% right in sign). Trends between faces are barely tested. No measured case had a halogen, a precursor or a large ligand, or was on Mo or a compound."], "this_network": {"fragments": 78, "steps": {"with a saddle": 104, "with an estimated top": 3}, "layers": 11}, "how_steps_are_given": "Each functional's list is the reaction energy and the barrier (electronic, in eV), and log10 of the rate constant per second at 200, 300 and 400 °C. All are for the bare face, and count from reactants that lie apart, so crowding changes them. A rate is the constant times each reactant's coverage, and a landing's is for one site at its dose's pressure. The bonds and the prefactor are rev-vdW-DF2's, and the prefactor goes with the electronic barrier at 300 °C. The lists of fastest steps rank only scissions, chosen transfers and desorption, and not additions or most other reverse steps, which may be faster.", "cycle": {"simulation": "rev-vdW-DF2's at 400 °C", "outcome": "no growth of Ir, with solid C favoured", "route": "A closed route for one unit of film, which doesn't run at any useful rate. It's pieced together from the commonest steps in any of that simulation's cycles, with a preference for taking up a co-reactant and for ordinary by-products.", "net": {"reaction": "Ir(acac)3(g) + 3 chd(g) → Ir(s) + 7/2 C6H6(g) + 6 CH3CHO(g)", "electronic energy, and free energy at 200, 300 and 400 °C with each gas at 1 bar, in eV": {"rev-vdW-DF2": [0.63, -4.35, -5.27, -6.19], "r²SCAN+rVV10": [1.15, -3.82, -4.74, -5.66], "optB88-vdW": [0.72, -4.26, -5.18, -6.1], "RPBE": [-1.28, -6.26, -7.18, -8.1]}, "agreement": "The functionals agree on the sign at 300 °C, where they differ by up to 2.44 eV, or 44% of its mean size.", "by_other_methods": {"about": "Enthalpy at 298 K, partly from measurement. The gases and the solid's free atoms are in each method, in Gaussians, with rev-vdW-DF2's vibrations. The atoms condense by their elements' measured enthalpies of sublimation (CRC Handbook, 2000), and a compound forms from its elements in rev-vdW-DF2. It has no spin–orbit coupling, whose lowering of a heavy atom would put deposition further downhill. No rate or simulation uses it. Against the tabulated enthalpies of 12 reductions of gaseous halides and oxides by H₂, the mean absolute error was 0.46 eV (20% of the mean size) in ωB97M-V, 0.55 (23%) in ωB97M(2) and 0.35 (15%) in CCSD(T). So ωB97M-V missed our pass mark (0.5 eV and 15%). On the 26 reactions by which the slabs' methods were checked, the mean absolute error was 0.72 eV (21% of the mean size) in ωB97M-V, 0.85 (25%) in ωB97M(2) and 0.32 (9.4%) in CCSD(T). On the 3 that burn ligands, the mean absolute error was 1.68 eV (2.7% of the mean size) in ωB97M-V, 1.68 (2.7%) in ωB97M(2) and 0.32 (2.1%) in CCSD(T) (on the 1 that gave a value). No scored case had Rh or Ir.", "enthalpy_at_25_°C_eV": {"ωB97M-V": 0.31, "ωB97M(2)": 0.87}}}, "doses": [{"dose": "Ir(acac)3", "sum": "Ir(acac)3(g) + 9 CCHCHCHC* → Ir(s) + 6 CCHCHCHCC* + 6 CH3CHO(g) + 3 CCHCHC*", "steps": [{"step": "Ir(acac)3(g) → Ir(acac)3*", "rev-vdW-DF2": [-2.22, 0.0, 3.6, 3.5, 3.5], "r²SCAN+rVV10": [-3.06, 0.0, 3.6, 3.5, 3.5], "optB88-vdW": [-2.22, 0.0, 3.6, 3.5, 3.5], "RPBE": [1.53, 1.53, -22.2, -19.4, -17.3]}, {"step": "Ir(acac)3* → Ir(CH3C(O)CC(CH3)O)(acac)2* + H*", "rev-vdW-DF2": [-0.91, 0.5, 9.5, 10.2, 10.7], "r²SCAN+rVV10": [-1.14, 0.5, 9.6, 10.3, 10.8], "optB88-vdW": [-0.9, 0.57, 8.8, 9.6, 10.2], "RPBE": [0.07, 0.55, 9.0, 9.8, 10.4], "bonds_at_the_saddle": "C–H 1.54 Å", "log10_prefactor": 14.6}, {"step": "Ir(CH3C(O)CC(CH3)O)(acac)2* → Ir(acac)2* + CH3C(O)CC(CH3)O*", "rev-vdW-DF2": [-0.49, 0.66, 6.4, 7.6, 8.5], "r²SCAN+rVV10": [-0.49, 0.75, 5.4, 6.8, 7.8], "optB88-vdW": [-0.45, 0.67, 6.3, 7.6, 8.4], "RPBE": [-1.0, 0.49, 8.2, 9.1, 9.8], "bonds_at_the_saddle": "Ir–O 3.27 Å", "log10_prefactor": 13.4}, {"step": "Ir(acac)2* → Ir(CH3C(O)CC(CH3)O)(acac)* + H*", "rev-vdW-DF2": [-0.8, 0.57, 8.1, 8.8, 9.3], "r²SCAN+rVV10": [-0.83, 0.56, 8.3, 8.9, 9.4], "optB88-vdW": [-0.54, 0.87, 5.0, 6.2, 7.1], "RPBE": [-0.56, 1.08, 2.8, 4.4, 5.5], "bonds_at_the_saddle": "C–H 1.50 Å", "log10_prefactor": 13.9}, {"step": "Ir(CH3C(O)CC(CH3)O)(acac)* → Ir(acac)* + CH3C(O)CC(CH3)O*", "rev-vdW-DF2": [0.24, 0.96, 4.0, 5.8, 7.1], "r²SCAN+rVV10": [0.2, 0.96, 4.0, 5.8, 7.1], "optB88-vdW": [0.21, 0.89, 4.7, 6.5, 7.6], "RPBE": [-0.28, 0.7, 6.8, 8.2, 9.1], "bonds_at_the_saddle": "Ir–O 2.69 Å", "log10_prefactor": 14.3}, {"step": "Ir(acac)* → Ir(CH3C(O)CC(CH3)O)* + H*", "rev-vdW-DF2": [-0.18, 0.9, 5.1, 6.5, 7.6], "r²SCAN+rVV10": [-0.25, 0.91, 4.9, 6.4, 7.5], "optB88-vdW": [-0.1, 0.95, 4.4, 6.0, 7.2], "RPBE": [0.08, 1.09, 3.0, 4.9, 6.1], "bonds_at_the_saddle": "C–H 1.50 Å", "log10_prefactor": 14.4}, {"step": "Ir(CH3C(O)CC(CH3)O)* → Ir* + CH3C(O)CC(CH3)O*", "rev-vdW-DF2": [0.32, 0.93, 3.7, 5.5, 6.7], "r²SCAN+rVV10": [0.33, 0.97, 3.3, 5.1, 6.4], "optB88-vdW": [0.27, 0.83, 4.8, 6.3, 7.4], "RPBE": [0.18, 0.78, 5.3, 6.7, 7.8], "bonds_at_the_saddle": "Ir–O 2.68 Å", "log10_prefactor": 13.6}, {"step": "CH3C(O)CC(CH3)O* → CH3C(C)O* + CH3CO*", "times": "3", "rev-vdW-DF2": [-0.19, 0.73, 5.0, 6.3, 7.1], "r²SCAN+rVV10": [-0.17, 0.74, 4.9, 6.2, 7.1], "optB88-vdW": [-0.17, 0.83, 4.0, 5.4, 6.4], "RPBE": [-0.48, 0.88, 3.5, 5.0, 6.0], "bonds_at_the_saddle": "C–C 1.90 Å", "log10_prefactor": 12.7}, {"step": "CCHCHCHC* → CHCHCHC* + C*", "times": "3", "rev-vdW-DF2": [0.59, 1.66, -4.9, -1.9, 0.2], "r²SCAN+rVV10": [0.45, 1.64, -4.8, -1.8, 0.3], "optB88-vdW": [0.71, 1.67, -5.1, -2.1, 0.1], "RPBE": [0.73, 1.72, -5.6, -2.5, -0.3], "bonds_at_the_saddle": "C–C 2.58 Å", "log10_prefactor": 12.6}, {"step": "CH3C(C)O* → CH3CO* + C*", "times": "3", "rev-vdW-DF2": [-0.16, 0.63, 5.1, 6.3, 7.0], "r²SCAN+rVV10": [-0.36, 0.52, 6.3, 7.2, 7.8], "optB88-vdW": [-0.11, 0.71, 4.3, 5.6, 6.5], "RPBE": [0.12, 0.95, 1.7, 3.4, 4.6], "bonds_at_the_saddle": "C–C 1.96 Å", "log10_prefactor": 11.8}, {"step": "CCHCHCHC* + C* → CCHCHCHCC*", "times": "6", "rev-vdW-DF2": [0.56, 1.46, -2.6, 0.1, 2.0], "r²SCAN+rVV10": [0.75, 1.67, -4.9, -1.8, 0.4], "optB88-vdW": [0.4, 1.4, -1.9, 0.6, 2.5], "RPBE": [0.23, 1.27, -0.5, 1.8, 3.5], "bonds_at_the_saddle": "C–C 1.92 Å", "log10_prefactor": 12.9}, {"step": "CHCHCHC* → CCHCHC* + H*", "times": "3", "rev-vdW-DF2": [-0.28, 0.32, 11.0, 11.4, 11.7], "r²SCAN+rVV10": [-0.36, 0.27, 11.6, 11.9, 12.1], "optB88-vdW": [-0.21, 0.43, 9.9, 10.5, 11.0], "RPBE": [-0.22, 0.39, 10.3, 10.8, 11.2], "bonds_at_the_saddle": "C–H 1.46 Å", "log10_prefactor": 14.3}, {"step": "CH3CO* + H* → CH3CHO*", "times": "6", "rev-vdW-DF2": [0.84, 0.98, 0.6, 2.5, 3.8], "r²SCAN+rVV10": [0.93, 1.11, -0.8, 1.3, 2.8], "optB88-vdW": [0.82, 0.97, 0.7, 2.6, 3.9], "RPBE": [0.96, 1.01, 0.2, 2.2, 3.6], "bonds_at_the_saddle": "C–H 1.16 Å", "log10_prefactor": 11.1}, {"step": "CH3CHO* → CH3CHO(g)", "times": "6", "rev-vdW-DF2": [0.92, 0.92, 9.1, 10.7, 11.7], "r²SCAN+rVV10": [1.19, 1.19, 6.3, 8.3, 9.7], "optB88-vdW": [0.9, 0.9, 9.3, 10.8, 11.9], "RPBE": [-0.11, 0.0, 13.0, 13.1, 13.1], "log10_prefactor": 18.8}, {"step": "Ir* → Ir(s)", "reaction_energy_eV": {"rev-vdW-DF2": -1.83, "r²SCAN+rVV10": -1.93, "optB88-vdW": -1.73, "RPBE": -1.72}}]}, {"dose": "chd", "sum": "3 chd(g) + 6 CCHCHCHCC* + 3 CCHCHC* → 7/2 C6H6(g) + 9 CCHCHCHC*", "steps": [{"step": "chd(g) → chd*", "times": "3", "rev-vdW-DF2": [-2.53, 0.0, 5.0, 4.9, 4.9], "r²SCAN+rVV10": [-2.96, 0.0, 5.0, 4.9, 4.9], "optB88-vdW": [-2.38, 0.0, 5.0, 4.9, 4.9], "RPBE": [-0.81, 0.0, 5.0, 4.9, 4.9]}, {"step": "chd* → cyclo[CH2CHCHCHCHCH]* + H*", "times": "3", "rev-vdW-DF2": [-0.48, 0.44, 9.2, 9.8, 10.3], "r²SCAN+rVV10": [-0.6, 0.4, 9.6, 10.2, 10.6], "optB88-vdW": [-0.42, 0.53, 8.2, 9.0, 9.6], "RPBE": [-0.35, 0.56, 7.9, 8.8, 9.4], "bonds_at_the_saddle": "C–H 1.48 Å", "log10_prefactor": 13.7}, {"step": "cyclo[CH2CHCHCHCHCH]* → C6H6* + H*", "times": "3", "rev-vdW-DF2": [-0.47, 0.44, 9.3, 9.9, 10.4], "r²SCAN+rVV10": [-0.54, 0.41, 9.6, 10.2, 10.6], "optB88-vdW": [-0.41, 0.54, 8.2, 9.0, 9.6], "RPBE": [-0.35, 0.55, 8.1, 9.0, 9.6], "bonds_at_the_saddle": "C–H 1.50 Å", "log10_prefactor": 13.8}, {"step": "CCHCHCHCC* → CCHCHCHC* + C*", "times": "11/2", "rev-vdW-DF2": [-0.56, 0.9, 4.0, 5.6, 6.7], "r²SCAN+rVV10": [-0.75, 0.92, 3.8, 5.4, 6.6], "optB88-vdW": [-0.4, 1.0, 3.0, 4.8, 6.0], "RPBE": [-0.23, 1.04, 2.5, 4.4, 5.7], "bonds_at_the_saddle": "C–C 1.92 Å", "log10_prefactor": 13.5}, {"step": "C6H6* → C6H6(g)", "times": "7/2", "rev-vdW-DF2": [2.29, 2.29, -6.0, -1.8, 1.1], "r²SCAN+rVV10": [2.73, 2.73, -10.8, -5.8, -2.3], "optB88-vdW": [2.04, 2.04, -3.4, 0.3, 2.9], "RPBE": [0.5, 0.5, 13.0, 13.1, 13.1], "log10_prefactor": 18.3}, {"step": "CCHCHCHCC* + H* → CCHCHCHCHC*", "times": "1/2", "rev-vdW-DF2": [-0.47, 1.11, 1.5, 3.5, 4.9], "r²SCAN+rVV10": [-0.55, 1.19, 0.6, 2.8, 4.3], "optB88-vdW": [-0.34, 1.16, 0.9, 3.0, 4.5], "RPBE": [-0.12, 1.16, 0.9, 3.0, 4.5], "bonds_at_the_saddle": "C–H 1.41 Å", "log10_prefactor": 13.2}, {"step": "CCHCHCHCHC* → cyclo[CCCHCHCHCH]*", "times": "1/2", "rev-vdW-DF2": [0.6, 1.6, -2.3, 0.7, 2.8], "r²SCAN+rVV10": [0.85, 1.89, -5.4, -1.9, 0.7], "optB88-vdW": [0.36, -0.6, 2.1, 4.1], "RPBE": [0.09, 1.12, 2.7, 4.9, 6.4], "bonds_at_the_saddle": "C–C 1.85 Å", "log10_prefactor": 14.8}, {"step": "cyclo[CCCHCHCHCH]* + H* → cyclo[CCHCHCHCHCH]*", "times": "1/2", "rev-vdW-DF2": [-0.26, 0.75, 4.1, 5.6, 6.6], "r²SCAN+rVV10": [-0.37, 0.8, 3.6, 5.1, 6.2], "optB88-vdW": [-0.09, 0.75, 4.1, 5.6, 6.6], "RPBE": [0.25, 0.76, 4.0, 5.5, 6.5], "bonds_at_the_saddle": "C–H 1.23 Å", "log10_prefactor": 12.2}, {"step": "cyclo[CCHCHCHCHCH]* + H* → C6H6*", "times": "1/2", "rev-vdW-DF2": [-0.56, 0.64, 6.4, 7.6, 8.4], "r²SCAN+rVV10": [-0.47, 0.69, 5.9, 7.1, 8.0], "optB88-vdW": [-0.62, 0.67, 6.1, 7.3, 8.2], "RPBE": [-0.6, 0.66, 6.2, 7.4, 8.2], "bonds_at_the_saddle": "C–H 1.58 Å", "log10_prefactor": 13.2}, {"step": "CCHCHC* + H* → CHCHCHC*", "times": "3", "rev-vdW-DF2": [0.28, 0.6, 6.7, 7.8, 8.5], "r²SCAN+rVV10": [0.36, 0.63, 6.4, 7.5, 8.3], "optB88-vdW": [0.21, 0.64, 6.3, 7.4, 8.2], "RPBE": [0.22, 0.61, 6.5, 7.7, 8.4], "bonds_at_the_saddle": "C–H 1.46 Å", "log10_prefactor": 13.0}, {"step": "CHCHCHC* + C* → CCHCHCHC*", "times": "7/2", "rev-vdW-DF2": [-0.59, 1.07, 1.6, 3.6, 5.1], "r²SCAN+rVV10": [-0.45, 1.19, 0.3, 2.5, 4.1], "optB88-vdW": [-0.71, 0.96, 2.7, 4.6, 5.9], "RPBE": [-0.73, 0.98, 2.5, 4.4, 5.7], "bonds_at_the_saddle": "C–C 2.58 Å", "log10_prefactor": 13.0}, {"step": "C* + H* → CH*", "times": "2", "rev-vdW-DF2": [-0.47, 0.63, 6.5, 7.6, 8.4], "r²SCAN+rVV10": [-0.37, 0.68, 6.0, 7.2, 8.1], "optB88-vdW": [-0.5, 0.66, 6.2, 7.3, 8.2], "RPBE": [-0.54, 0.62, 6.6, 7.7, 8.5], "bonds_at_the_saddle": "C–H 1.53 Å", "log10_prefactor": 13.2}, {"step": "2 CH* → C2H2*", "times": "1/2", "rev-vdW-DF2": [0.63, 1.26, -0.6, 1.8, 3.5], "r²SCAN+rVV10": [0.71, 1.31, -1.2, 1.3, 3.0], "optB88-vdW": [0.56, 1.23, -0.3, 2.0, 3.6], "RPBE": [0.58, 1.23, -0.3, 2.0, 3.6], "bonds_at_the_saddle": "C–C 2.33 Å", "log10_prefactor": 12.9}, {"step": "C2H2* → CHC* + H*", "times": "1/2", "rev-vdW-DF2": [0.56, 1.34, 0.8, 3.1, 4.7], "r²SCAN+rVV10": [0.46, 1.27, 1.5, 3.6, 5.2], "optB88-vdW": [0.61, -0.3, 2.2, 3.9], "RPBE": [0.61, 1.41, 0.0, 2.4, 4.1], "bonds_at_the_saddle": "C–H 1.48 Å", "log10_prefactor": 14.8}, {"step": "CHC* + CH* → CHCHC*", "times": "1/2", "rev-vdW-DF2": [0.0, 1.27, -0.5, 1.8, 3.4], "r²SCAN+rVV10": [0.08, 1.4, -1.9, 0.7, 2.5], "optB88-vdW": [-0.05, 1.25, -0.3, 2.0, 3.6], "RPBE": [-0.01, 1.27, -0.6, 1.8, 3.4], "bonds_at_the_saddle": "C–C 2.00 Å", "log10_prefactor": 13.0}, {"step": "CHCHC* + CH* → CHCHCHC*", "times": "1/2", "rev-vdW-DF2": [0.22, 1.1, 1.2, 3.3, 4.7], "r²SCAN+rVV10": [0.3, 1.22, 0.0, 2.2, 3.8], "optB88-vdW": [0.18, 1.11, 1.1, 3.2, 4.6], "RPBE": [0.19, 1.12, 1.1, 3.2, 4.6], "bonds_at_the_saddle": "C–C 1.95 Å", "log10_prefactor": 13.0}]}]}, "competing_reactions": {"fastest_steps_of_each_reactant_and_ligand": {"Ir(acac)3*": [{"step": "Ir(acac)3* → Ir(CH3C(O)CC(CH3)O)(acac)2* + H*", "values": "as above"}, {"step": "Ir(acac)3* → Ir(acac)3(g)", "rev-vdW-DF2": [2.22, 2.22, -1.2, 3.0, 5.9], "r²SCAN+rVV10": [3.06, 3.06, -10.1, -4.4, -0.3], "optB88-vdW": [2.22, 2.22, -1.2, 3.0, 5.9], "RPBE": [-1.53, 0.0, 13.0, 13.1, 13.1], "log10_prefactor": 22.5}, {"step": "Ir(acac)3* + H* → Ir(acac)2* + Hacac*", "note": "Its top isn't a converged saddle, but is held where a learned potential's was.", "rev-vdW-DF2": [-0.9, -0.5, 2.1, 3.9], "r²SCAN+rVV10": [-1.02, -0.5, 2.0, 3.8], "optB88-vdW": [-0.87, 1.56, -1.8, 1.0, 2.9], "RPBE": [-0.32, 2.11, -7.6, -3.8, -1.2], "log10_prefactor": 14.7}], "chd*": [{"step": "chd* → cyclo[CH2CHCHCHCHCH]* + H*", "values": "as above"}, {"step": "chd* → chd(g)", "rev-vdW-DF2": [2.53, 2.53, -7.9, -3.2, 0.0], "r²SCAN+rVV10": [2.96, 2.96, -12.5, -7.0, -3.3], "optB88-vdW": [2.38, 2.38, -6.3, -1.9, 1.1], "RPBE": [0.81, 0.81, 10.5, 11.9, 12.9], "log10_prefactor": 19.0}], "acac*": [{"step": "acac* → CH3C(O)CC(CH3)O* + H*", "rev-vdW-DF2": [-0.39, 0.5, 9.4, 10.2, 10.7], "r²SCAN+rVV10": [-0.48, 0.52, 9.2, 10.0, 10.5], "optB88-vdW": [-0.36, 0.51, 9.2, 10.0, 10.6], "RPBE": [-0.46, 0.32, 11.2, 11.7, 12.0], "bonds_at_the_saddle": "C–H 1.48 Å", "log10_prefactor": 14.5}, {"step": "acac* → CH3C(CH)O* + CH3CO*", "rev-vdW-DF2": [-0.71, 0.39, 9.1, 9.8, 10.3], "r²SCAN+rVV10": [-0.8, 0.41, 9.0, 9.7, 10.2], "optB88-vdW": [-0.7, 0.37, 9.3, 10.0, 10.4], "RPBE": [-0.94, 0.36, 9.5, 10.1, 10.6], "bonds_at_the_saddle": "C–C 2.10 Å", "log10_prefactor": 13.2}]}, "the_precursor_alone": {"about": "One dose and purge of the precursor on the clean face at 400 °C, in rev-vdW-DF2's simulation.", "gases_given_off_less_taken_up_per_nm2": {"H2(g)": 4.9, "CO(g)": 2.9, "Ir(acac)3(g)": -0.48}, "left_on_each_nm2": {"C*": 4.0, "CH*": 0.16}, "one_of_its_routes": "Ir(acac)3(g) → Ir(s) + 6 CO(g) + 21/2 H2(g) + 9 C*", "steps": [{"step": "Ir(acac)3(g) → Ir(acac)3*", "values": "as above"}, {"step": "Ir(acac)3* → Ir(CH3C(O)CC(CH3)O)(acac)2* + H*", "values": "as above"}, {"step": "Ir(CH3C(O)CC(CH3)O)(acac)2* → Ir(acac)2* + CH3C(O)CC(CH3)O*", "values": "as above"}, {"step": "Ir(acac)2* → Ir(CH3C(O)CC(CH3)O)(acac)* + H*", "values": "as above"}, {"step": "Ir(CH3C(O)CC(CH3)O)(acac)* → Ir(acac)* + CH3C(O)CC(CH3)O*", "values": "as above"}, {"step": "Ir(acac)* → Ir(CH3C(O)CC(CH3)O)* + H*", "values": "as above"}, {"step": "Ir(CH3C(O)CC(CH3)O)* → Ir* + CH3C(O)CC(CH3)O*", "values": "as above"}, {"step": "CH3C(O)CC(CH3)O* → CH3C(C)O* + CH3CO*", "times": "3", "values": "as above"}, {"step": "CH3C(C)O* → CH3CO* + C*", "times": "3", "values": "as above"}, {"step": "CH3CO* → CH2CO* + H*", "times": "6", "rev-vdW-DF2": [0.23, 0.95, 3.2, 4.7, 5.8], "r²SCAN+rVV10": [0.11, 0.88, 3.9, 5.4, 6.4], "optB88-vdW": [0.33, 1.08, 1.8, 3.5, 4.8], "RPBE": [0.49, 1.19, 0.6, 2.6, 4.0], "bonds_at_the_saddle": "C–H 1.48 Å", "log10_prefactor": 13.1}, {"step": "CH2CO* → CHCO* + H*", "times": "6", "rev-vdW-DF2": [-0.23, 0.38, 10.8, 11.3, 11.7], "r²SCAN+rVV10": [-0.17, 0.45, 10.1, 10.7, 11.2], "optB88-vdW": [-0.22, 0.42, 10.3, 10.9, 11.4], "RPBE": [-0.35, 0.26, 12.1, 12.4, 12.6], "bonds_at_the_saddle": "C–H 1.43 Å", "log10_prefactor": 14.7}, {"step": "CHCO* → CO* + CH*", "times": "6", "rev-vdW-DF2": [-1.31, 0.41, 9.4, 10.1, 10.6], "r²SCAN+rVV10": [-1.49, 0.37, 9.9, 10.5, 10.9], "optB88-vdW": [-1.3, 0.44, 9.2, 9.9, 10.4], "RPBE": [-1.37, 0.39, 9.6, 10.3, 10.8], "bonds_at_the_saddle": "C–C 1.66 Å", "log10_prefactor": 13.7}, {"step": "CO* → CO(g)", "times": "6", "rev-vdW-DF2": [2.18, 2.18, -6.5, -2.7, 0.0], "r²SCAN+rVV10": [2.43, 2.43, -9.2, -4.8, -1.8], "optB88-vdW": [2.13, 2.13, -6.0, -2.3, 0.4], "RPBE": [1.8, 1.8, -2.5, 0.7, 2.9], "log10_prefactor": 16.5}, {"step": "CH* → C* + H*", "times": "6", "rev-vdW-DF2": [0.47, 1.1, 2.6, 4.5, 5.8], "r²SCAN+rVV10": [0.37, 1.05, 3.2, 4.9, 6.2], "optB88-vdW": [0.5, 1.17, 1.9, 3.9, 5.3], "RPBE": [0.54, 1.17, 1.9, 3.9, 5.3], "bonds_at_the_saddle": "C–H 1.53 Å", "log10_prefactor": 14.2}, {"step": "2 H* → H2*", "times": "21/2", "rev-vdW-DF2": [0.96, 1.01, 4.0, 6.0, 7.3], "r²SCAN+rVV10": [1.18, 1.19, 2.2, 4.4, 6.0], "optB88-vdW": [0.88, 0.95, 4.7, 6.5, 7.8], "RPBE": [0.77, 0.93, 4.9, 6.7, 7.9], "bonds_at_the_saddle": "H–H 0.76 Å", "log10_prefactor": 14.9}, {"step": "H2* → H2(g)", "times": "21/2", "rev-vdW-DF2": [0.05, 0.05, 11.1, 11.0, 11.0], "r²SCAN+rVV10": [0.06, 0.06, 11.0, 10.9, 10.9], "optB88-vdW": [0.06, 0.06, 11.0, 10.9, 10.9], "RPBE": [-0.02, 0.0, 11.8, 11.6, 11.5], "log10_prefactor": 11.4}, {"step": "Ir* → Ir(s)", "values": "as above"}]}, "by_thermodynamics": {"about": "Each reactant's most favourable overall reaction by itself or with the film, whatever its rate, among the calculated solids and this network's gases, by rev-vdW-DF2's free energy at 300 °C.", "Ir(acac)3": {"reaction": "Ir(acac)3(g) → Ir(s) + 27/4 C(s) + 3 CO2(g) + 21/4 CH4(g)", "electronic energy, and free energy at 200, 300 and 400 °C with each gas at 1 bar, in eV": {"rev-vdW-DF2": [-4.68, -9.81, -10.78, -11.72], "r²SCAN+rVV10": [-4.52, -9.65, -10.61, -11.55], "optB88-vdW": [-4.56, -9.69, -10.65, -11.59], "RPBE": [-5.51, -10.64, -11.61, -12.55]}, "agreement": "The functionals agree on the sign at 300 °C, where they differ by up to 1.00 eV, or 9% of its mean size."}, "chd": {"reaction": "chd(g) → 4 C(s) + 2 CH4(g)", "electronic energy, and free energy at 200, 300 and 400 °C with each gas at 1 bar, in eV": {"rev-vdW-DF2": [-2.61, -3.19, -3.29, -3.38], "r²SCAN+rVV10": [-2.76, -3.33, -3.44, -3.53], "optB88-vdW": [-2.65, -3.22, -3.32, -3.42], "RPBE": [-2.14, -2.71, -2.81, -2.91]}, "agreement": "The functionals agree on the sign at 300 °C, where they differ by up to 0.63 eV, or 20% of its mean size."}}, "decomposition_in_the_gas": {"method": "Single points in Gaussian bases in our DFT code, on PBE0-D3(BJ) structures, for the single steps that a search with the learned potential OrbMol-v2 found likeliest. Saddles have transition-state theory's rates, and bonds that break without one a ceiling, from rejoining at every collision. The rates are for 10 Pa of the vapour in 100 Pa of N2, and are forward ones alone, so less is lost where the products rejoin. Surfaces, chains and routes of several steps aren't counted, and can be far faster. Against 5 measured rates of silanes' and aluminium alkyls' eliminations at high pressure, the rates were off by a mean factor of 18.1 in ωB97M-V, 19.8 in PBE0-D3(BJ) and 86.0 in r²SCAN-D4. As free-energy barriers, in ωB97M-V, 8 differences between them of over 0.2 eV (0.68 on average) were 29% off, and 100% had the right sign. So ωB97M-V missed our pass mark (tenfold, with differences under 50% off and 85% right in sign). No transition metal's rate was checked, nor the slowing at low pressure. These rates aren't in the simulation.", "Ir(acac)3": {"fastest_at_400_°C": "Ir(acac)3 → Ir(acac)2 + acac", "log10 of a ceiling on the calculated channels' forward rate per second at 200, 300 and 400 °C": {"ωB97M-V": [-12.3, -6.2, -2.0], "PBE0-D3(BJ)": [-11.5, -5.6, -1.4], "r²SCAN-D4": [-12.6, -6.5, -2.2], "ωB97M(2)": [-14.3, -7.9, -3.4]}}, "chd": {"fastest_at_400_°C": "chd → cyclo[CH2CHCHCHCHCH] + H", "doubts": ["A molecule with a ring or a multiple bond often falls apart fastest by a shift of hydrogen, a retro-ene step or its ring's opening, which the total lacks."], "log10 of a ceiling on the calculated channels' forward rate per second at 200, 300 and 400 °C": {"ωB97M-V": [-17.9, -11.9, -7.6], "PBE0-D3(BJ)": [-15.8, -10.2, -6.2], "r²SCAN-D4": [-14.8, -9.3, -5.4], "ωB97M(2)": [-18.4, -12.3, -7.9], "CCSD(T)": [-18.5, -12.3, -8.0]}}}}, "simulated_growth": {"about": "Simulated every 25 °C. Growth is the metal's atoms a nm² in the last cycle, and counts from 0.15. It's unlimited, as in chemical vapour deposition, if it's over 30 or if a dose of the precursor by itself still deposits over a quarter as much after 200 to 1,900 s of it, on the shared steps, which lack any traps or routes that this cycle's add. That deposit may then still be changing, by tenfold or more. What one reactant deposits otherwise is named at about that share, and etching is a net loss of the metal. Such rates assume an endless supply of gas. Self-limited growth needn't be saturated, since the cycle may clear the residues that stop a reactant by itself. A window is where growth is self-limited, the metal's share of the deposit is within 9 at.% of the film's, the precursor doesn't go on depositing with its residues, and no foreign solid is named. One is named only if it's favoured at the end of every dose (in unlimited growth, of the precursor's), among the elements and the incomplete set of compounds, nearly all binary, that were calculated. The face also has to hold over one atom a nm² of each of its foreign elements, even if only in whole ligands, so a solid may be favoured within a window too. Of several, the one that gains most for each of its atoms is named, though another may be more stable. Where the cycles swing, and no solid passes that test in all of them, one that passes it in over half of them is named. All four functionals put every checked deposition from a halide, a carbonyl or RuO4 too far uphill, by about half of its enthalpy's mean size, so a lack of growth, or etching, may be false even where they agree.", "doubt": "The precursor's carbon has no sink in the model's main runs, so any that stays shuts the face, and limits the growth by assumption. A lack of deposition by the precursor alone, or a window's upper end, is therefore no sign that it's stable. In the other limit, if its carbon can also become graphite with no barrier, which may be too easy, the precursor alone first goes on depositing at 225 °C in rev-vdW-DF2. Only bare C atoms and chains become graphite, so any other fragments can jam the face, and delay that by over 100 K.", "rev-vdW-DF2": {"outcomes": {"50 to 75 °C": "no growth of Ir", "100 to 125 °C": "no growth of Ir, with solid C favoured", "150 to 200 °C": "no growth of Ir", "225 to 650 °C": "no growth of Ir, with solid C favoured"}, "°C": [100, 150, 200, 250, 300, 350, 400], "Ir in a cycle": [0.0082, 0, 0, 0, 0, 0, 0], "Ir from the precursor alone, with no sink for its carbon": [0, 0, 0, 0, 0, 0, 0], "Ir from the precursor alone, if its residues can form solids, and its carbon graphite, with no barrier": [0, 0, 0.04, 0.46, 3.3, 21, 100], "where_the_layer_swings_from_cycle_to_cycle_so_that_the_last_ones'_mean_is_given": "500 to 525 °C", "C left in broken ligands by its first dose": [14, 13, 11, 7.3, 5.6, 4.8, 4.3], "at_400_°C_where_the_cycles_give_no_growth": {"left_on_each_nm2": {"CCHCHC*": 2.1, "CCHCHCHC*": 1.9}}}, "r²SCAN+rVV10": {"outcomes": {"50 to 100 °C": "no growth of Ir", "125 to 175 °C": "no growth of Ir, with solid C favoured", "200 to 250 °C": "no growth of Ir", "275 to 650 °C": "no growth of Ir, with solid C favoured"}, "°C": [100, 150, 200, 250, 300, 350, 400], "Ir in a cycle": [0, 0, 0, 0, 0, 0, 0], "Ir from the precursor alone, with no sink for its carbon": [0, 0, 0, 0, 0, 0, 0], "Ir from the precursor alone, if its residues can form solids, and its carbon graphite, with no barrier": [0, 0, 0.011, 0.15, 1.3, 10, 66], "where_the_layer_swings_from_cycle_to_cycle_so_that_the_last_ones'_mean_is_given": "275 °C", "C left in broken ligands by its first dose": [14, 14, 11, 8.3, 7.1, 7.4, 6.6], "at_400_°C_where_the_cycles_give_no_growth": {"left_on_each_nm2": {"CCHCHC*": 4.0, "CCHCHCHC*": 0.32}}}, "optB88-vdW": {"outcomes": {"50 to 650 °C": "no growth of Ir, with solid C favoured"}, "°C": [100, 150, 200, 250, 300, 350, 400], "Ir in a cycle": [0.022, 0, 0, 0, 0, 0, 0], "Ir from the precursor alone, with no sink for its carbon": [0, 0, 0, 0, 0, 0, 0], "Ir from the precursor alone, if its residues can form solids, and its carbon graphite, with no barrier": [0, 0, 0.055, 0.58, 4.2, 26, 120], "C left in broken ligands by its first dose": [14, 13, 12, 9.1, 7.1, 5.4, 4.2], "at_400_°C_where_the_cycles_give_no_growth": {"left_on_each_nm2": {"CCHCHCHC*": 2.9, "CCHCHC*": 0.96, "CCHCHCHCC*": 0.12}, "most_limiting_step": "C2H2* → C2H2(g), in the dose and purge of chd. Its barrier on the bare face is 2.89 eV. Made ten times faster both ways, it raises the growth a few cycles later from 0.00014 to 0.00054, the most of 25 tried that pile up no residue. Over the last 20 of 200 more cycles the mean growth is 0.00054 with that haste, and 0.00014 without."}}, "RPBE": {"outcomes": {"50 to 625 °C": "no growth of Ir", "650 °C": "no growth of Ir, with solid C favoured"}, "°C": [100, 150, 200, 250, 300, 350, 400], "Ir in a cycle": [0, 0, 0, 0, 0, 0, 0], "Ir from the precursor alone, with no sink for its carbon": [0, 0, 0, 0, 0, 0, 0], "Ir from the precursor alone, if its residues can form solids, and its carbon graphite, with no barrier": [0, 0, 0, 0, 0, 0, 0], "C left in broken ligands by its first dose": [0, 0, 0, 0, 0, 0, 0], "at_400_°C_where_the_cycles_give_no_growth": {"left_on_each_nm2": {}}}, "rev-vdW-DF2, if every adsorbate crowds every other": {"50 °C": "no growth of Ir", "75 to 200 °C": "no growth of Ir, with solid C favoured", "225 to 325 °C": "no growth of Ir", "350 to 650 °C": "no growth of Ir, with solid C favoured"}}, "one_simulated_cycle": {"about": "Cycle 100 of rev-vdW-DF2's simulation at 400 °C, on each nm². Only the largest amounts are given.", "doses": [{"dose": "Ir(acac)3", "gases_given_off_less_taken_up": {}, "left_after_its_purge": {"CCHCHC*": 2.2, "CCHCHCHC*": 1.9, "CCHCHCHCC*": 0.053}}, {"dose": "chd", "gases_given_off_less_taken_up": {"chd(g)": -53000, "C6H6(g)": 53000, "H2(g)": 53000}, "left_after_its_purge": {"CCHCHC*": 2.1, "CCHCHCHC*": 1.9}}]}, "simulated_window_up_to_400_°C": {"rev-vdW-DF2": "none", "r²SCAN+rVV10": "none", "optB88-vdW": "none", "RPBE": "none", "agreement": "No functional has one.", "rev-vdW-DF2, if every adsorbate crowds every other": "none"}}